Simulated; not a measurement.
{"formula": "ZrNbSb", "space_group": "Pnma", "property": "Mössbauer parameters", "of": {"nucleus": "121Sb"}, "method": {"name": "r²SCAN", "program": "dft", "known_error": "In our tests its isomer shifts missed 16 measured ones by 0.5 mm/s on average, and its quadrupole couplings missed 83 measured ones of various elements, three of them Sb's, by 10% in the median."}, "notes": ["The parameters are for atoms at rest. Velocities are for the γ ray of 37.13 keV. The coupling is eQVzz, for the ground level's tabulated quadrupole moment Q of −543 mb (Stone, IAEA, INDC(NDS)-0833, 2021).", "The isomer shift is against InSb, from the density at the nucleus by a straight line that is fitted to the measured shifts of 16 sites. In our tests that line put InSb itself at +0.47 mm/s, and not at zero. How well it ranks similar crystals hasn't been tested.", "Spin–orbit coupling is left out, which can move the gradients at and beside Sb. In our tests it moved some heavy elements' by next to nothing, and Bi's in Bi₂Se₃ by over half."], "caution": "The crystal's structure or ground state is in some doubt; see the notes after the results.", "values": {"sites": {"Sb": {"isomer_shift_mm_per_s": 2.56, "quadrupole_coupling_mm_per_s": -1.97, "Vzz_1e21_V_per_m2": 4.49, "asymmetry": 0.32, "Vzz_axis": "at 89° to its shortest bond (to Nb)"}}}, "structure": {"cell": {"a": 7.368, "b": 3.812, "c": 8.956}, "sites": [["Zr", "4c", 0.0578, 0.25, 0.1689], ["Nb", "4c", 0.1259, 0.25, 0.5611], ["Sb", "4c", 0.2422, 0.25, 0.8618]], "relaxed_in": "r²SCAN", "starting_structure": "a calculated one from the Open Quantum Materials Database"}, "ground_state": {"method": "r²SCAN", "program": "dft", "energy_above_hull_meV_per_atom": 7, "magnetic_order": "none"}, "notes_on_the_results": {"notes": ["By Löwdin's projections, Sb's valence shell holds 1.41 s and 3.64 p electrons, of which the p orbital along the axis of Vzz holds 1.21 electrons, and the two across it 1.21 each on average. These counts move charge from anions to cations, so they compare only between sites with like neighbours, and to about 0.03 electron. In our tests an imbalance of under 0.2 electron followed the gradient poorly. In a few test crystals an s electron was worth about −19 mm/s of shift, and a p electron +1.", "The remaining notes are on the crystal's structure and ground state.", "The crystal lies 7 meV per atom above another structure of this formula, one from our own calculations in space group I4/mmm."]}, "run_times": {"this_property": ["r²SCAN single point with electric field gradients, 2 runs (12 atoms): 9 s (360 k-points) and 13 s (720 k-points) on 16 vCPUs (AMD EPYC).", "r²SCAN single point (12 atoms, 360 k-points): 13 s on 16 vCPUs (AMD EPYC).", "Together these used 9.3 vCPU-minutes."]}}